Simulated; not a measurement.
{"material": "amorphous SiO₂/largely crystalline HfO₂ with an oxide layer of 50% Al and 50% Ho, at 10.9×10¹⁴ cations/cm²", "family": "thinner and thicker dipole layers between amorphous silica and largely crystalline hafnia", "design": {"dopant": "Al", "codopant": "Ho", "share": 50, "cations": 12}, "added_cations_1e14_per_cm2": {"Al": 5.44, "Ho": 5.44}, "method": "Learned potentials made this structure. NEP89 quenched the two films, and PET-MAD relaxed them, and then, with every mass set to 25 u, melted the middle of the stack at 5000 K, held it at 3200 K for 4.5 ps, cooled it to 1400 K in 9 ps and then to 100 K, and relaxed it. r²SCAN in our DFT code at 500 eV (PAW, Γ point, dipole correction) then relaxed it for up to 12 steps, towards 0.12 eV/Å. Atoms tagged 0 stayed where the potentials put them, and those tagged 2 moved as one body. The undoped stacks' and crystalline oxides' values were calculated beforehand in our DFT code, with the same PAW files. A threshold shift is the vacuum step of a blank, which is the same stack with a layer of HfO₂, less this stack's. The learned potential is poor for open 4f shells, so it melted Y in place of Ho, and only the DFT relaxation tells the two apart. There Ho is trivalent, with its 4f electrons held in the core, so their levels are left out of the gap. The blank's layer has as many cations as this one. What HSE06 adds to the blank is taken from a blank with eight. No cell was tested for whether bonds still join the silica to the hafnia.", "check_against_measurements": "At this dose the method failed its check. With La, Al and Y, mean shifts from the blank were 0.37 V off, where predicting no shift gives 0.29, though the three came out in the measured order. From the stack with no layer, which wasn't the check's zero, they were 0.20 V off. The measured values were interpolated or scaled from other doses, and the other elements and quantities are unchecked at this one. Measured with Al alone, in other stacks: +40 mV for each 10¹⁴/cm² (Suarez-Segovia et al., IEEE Electron Device Letters), and +0.12 V for 0.56 nm of its oxide (Zheng et al., IEEE Transactions on Electron Devices, 2022). No measured shift was compared for Ho.", "limits": "There is no silicon channel, gate metal or fixed charge, and the layer was put at the interface by hand. The potentials have no explicit long-range electrostatics. PET-MAD's energies favour large dipoles more than r²SCAN's do, so it probably exaggerates differences between layers. The slab's free faces can set its gap. The melt's height is fixed by an assumed volume for each oxide, which the added thickness mostly repeats.", "note": "This is one small glass. Its step scatters from glass to glass by 0.6 to 1.2 V, depending on the layer, so only the mean of many is a prediction. A state's shares are as our DFT code divides it among the atoms, and another division would give other shares.", "caution": "Some of these results are doubtful; see the notes after them.", "zero_of_the_shifts": "The blank only adds HfO₂ to HfO₂, which should shift nothing, yet its vacuum step lies 0.41 ± 0.05 V from that of the stack with no layer, for an unknown cause. So the zero of these shifts is unsure by about that much, and those from the blank were mostly more negative than the measured ones. This layer's mean shift is negative from the blank and positive from the stack with no layer, so the calculation doesn't show which way it moves a threshold.", "threshold_shift_of_all_cells_V": {"mean": -0.282, "standard_error": 0.087, "cells": 128, "mean_from_the_stack_with_no_layer": 0.128}, "r2SCAN": {"vacuum_step_hafnia_less_silica_eV": -2.265, "slab_gap_eV": 3.619, "highest_filled_state_shares": {"O": 0.94, "Si": 0.03, "Hf": 0.0, "Al": 0.0, "Ho": 0.03}, "lowest_empty_state_shares": {"O": 0.4, "Si": 0.0, "Hf": 0.58, "Al": 0.0, "Ho": 0.01}, "threshold_shift_V": 0.551, "largest_force_left_eV_per_angstrom": 0.11, "dopants": {"Al": {"effective_coordination_number": 4.05, "oxygen_bond_angstrom": 1.777, "share_of_its_oxygens_on_Si": 0.33, "share_of_its_oxygens_on_Hf": 0.52}, "Ho": {"effective_coordination_number": 5.86, "oxygen_bond_angstrom": 2.29, "share_of_its_oxygens_on_Si": 0.48, "share_of_its_oxygens_on_Hf": 0.55}}, "Si_O_Si_bridges": 39, "oxygens_on_one_Si": 18, "O_O_bonds": 0}, "structure_from_the_learned_potentials": {"cell_angstrom": [10.5, 10.5, 30.0], "elements": "O Si Si O O Si Si O O Si O O O O O O Si Si O O O O O Si O O O O O Si O O Si Si Si O O O O O Si O Si O O Si O Si O O O O O O Si Si Si O Si O Si O O O O O Si Si Si O O O O O O O Hf O O Hf Hf O Hf O Hf O O Hf O O O Hf O O Hf O Hf O O Hf O O O O Hf O O O Hf Hf O O O Hf O Hf O Hf O O O Hf O Hf O Hf O O O Hf O O Hf O O Hf O Hf O O O Hf O O Al O Al O O Al O Ho O O O O O Al O O O Ho O O O Ho O Al O Al O Ho Ho Ho", "tags": "011101101001001000001100111100000101100011010011010001100011010011011000122121121211212112122221111211222212211222212111211221121211122122112122111111111111111111111111111111", "positions_angstrom": [[3.617, 1.126, 7.506], [8.353, 9.316, 11.334], [5.418, 2.24, 14.405], [8.889, 0.325, 10.881], [2.63, 7.328, 5.68], [5.983, 5.952, 12.353], [3.237, 1.87, 11.556], [6.095, 4.151, 5.916], [4.682, 6.145, 13.254], [1.507, 3.139, 6.302], [9.418, 0.23, 6.133], [1.295, 7.928, 9.844], [2.141, 4.634, 6.063], [0.182, 6.115, 6.125], [6.283, 2.788, 10.242], [10.441, 2.784, 5.97], [6.279, 2.517, 6.107], [1.749, 6.162, 6.456], [7.219, 9.412, 6.985], [8.988, 1.961, 8.056], [3.966, 0.501, 11.99], [5.307, 3.695, 15.044], [2.459, 2.173, 5.406], [8.832, 9.543, 7.086], [6.535, 4.432, 12.337], [4.324, 8.475, 11.107], [0.113, 5.966, 11.18], [8.865, 1.311, 14.24], [9.32, 8.074, 6.69], [2.61, 7.685, 8.775], [4.846, 8.746, 6.446], [6.202, 2.205, 7.706], [6.778, 5.261, 6.907], [7.47, 6.887, 16.504], [9.443, 6.507, 7.061], [0.133, 1.729, 10.024], [6.214, 2.038, 12.957], [1.699, 2.822, 7.897], [9.465, 6.393, 8.693], [7.808, 2.2, 5.655], [8.426, 7.443, 13.674], [5.812, 6.316, 10.792], [3.26, 8.761, 6.223], [9.704, 6.538, 13.829], [5.09, 1.649, 5.39], [9.194, 1.832, 6.431], [2.886, 1.665, 9.993], [10.15, 0.628, 15.02], [9.324, 9.931, 8.584], [7.241, 6.814, 12.834], [3.969, 6.852, 9.089], [2.619, 8.9, 7.7], [6.53, 4.688, 8.407], [9.186, 8.134, 10.618], [5.84, 3.104, 11.766], [3.077, 2.262, 8.533], [6.088, 8.315, 7.352], [6.265, 6.781, 6.862], [10.335, 7.079, 10.025], [1.954, 2.339, 12.411], [3.602, 1.123, 5.875], [4.23, 3.171, 11.748], [8.343, 5.433, 6.562], [1.749, 6.509, 8.063], [6.774, 9.5, 11.331], [0.785, 0.715, 13.878], [5.746, 3.326, 8.784], [9.487, 0.917, 9.297], [5.079, 7.539, 10.062], [5.972, 8.356, 8.985], [3.092, 10.142, 5.372], [4.138, 3.494, 8.633], [2.364, 0.328, 16.023], [0.318, 7.937, 22.604], [0.366, 9.688, 24.559], [0.486, 6.576, 16.796], [1.732, 9.686, 23.084], [6.726, 9.714, 20.882], [7.042, 1.078, 19.0], [6.981, 2.679, 23.102], [1.904, 7.91, 20.08], [5.57, 0.934, 22.614], [3.733, 9.907, 14.81], [4.312, 2.844, 20.638], [9.573, 4.43, 24.194], [4.531, 9.671, 16.683], [8.425, 9.684, 24.624], [8.113, 3.116, 18.907], [1.576, 2.56, 20.964], [8.092, 4.429, 22.816], [6.507, 4.318, 18.642], [6.981, 6.18, 23.102], [3.168, 9.684, 24.618], [8.427, 6.184, 24.624], [1.732, 2.685, 23.081], [9.745, 9.936, 19.16], [5.672, 7.962, 20.583], [5.06, 2.037, 17.575], [9.431, 4.484, 18.279], [6.984, 9.681, 23.098], [1.607, 9.696, 20.92], [3.939, 7.605, 19.772], [5.611, 2.68, 24.575], [5.566, 4.429, 22.616], [1.731, 6.186, 23.084], [2.847, 7.937, 22.8], [10.116, 3.827, 13.265], [8.096, 7.931, 22.811], [9.571, 7.932, 24.194], [5.656, 4.419, 20.413], [6.562, 6.229, 20.903], [5.567, 7.925, 22.615], [8.426, 2.679, 24.628], [9.573, 0.933, 24.193], [5.612, 6.178, 24.575], [4.366, 7.967, 17.684], [0.316, 4.435, 22.602], [5.514, 1.158, 20.454], [5.817, 6.76, 16.804], [1.377, 4.556, 18.785], [0.368, 2.686, 24.56], [3.389, 0.892, 17.691], [6.969, 2.843, 20.85], [4.314, 4.434, 24.196], [5.61, 9.682, 24.565], [2.551, 4.245, 20.377], [2.041, 6.087, 20.998], [2.85, 0.934, 22.798], [9.872, 2.178, 19.33], [4.314, 7.933, 24.196], [4.068, 4.966, 19.259], [6.049, 8.495, 18.698], [0.507, 0.851, 20.345], [2.845, 4.438, 22.8], [0.367, 6.184, 24.56], [7.815, 9.591, 18.717], [0.32, 0.939, 22.602], [4.316, 0.932, 24.195], [7.449, 10.254, 16.924], [4.214, 0.146, 19.45], [8.098, 0.932, 22.808], [0.712, 2.859, 17.774], [3.169, 2.685, 24.611], [3.169, 6.187, 24.615], [1.438, 5.603, 15.727], [1.601, 1.144, 18.673], [0.221, 5.471, 12.853], [7.99, 5.45, 16.042], [8.347, 7.761, 17.634], [6.645, 1.348, 17.113], [3.217, 5.797, 16.013], [8.946, 3.7, 15.273], [3.008, 8.144, 14.606], [9.811, 9.69, 15.612], [2.338, 8.483, 18.109], [7.926, 2.585, 17.016], [0.623, 4.068, 15.969], [5.164, 9.724, 11.98], [1.729, 5.672, 13.926], [0.024, 1.734, 16.178], [5.447, 9.595, 13.752], [10.309, 1.89, 12.145], [0.221, 7.249, 19.282], [8.668, 8.967, 12.991], [7.718, 7.845, 15.126], [0.2, 8.677, 17.344], [3.948, 1.549, 14.383], [3.348, 6.466, 14.266], [6.283, 1.281, 15.364], [0.088, 5.781, 18.351], [2.681, 2.815, 17.052], [4.728, 4.288, 17.049], [7.436, 10.075, 14.685], [1.98, 2.377, 14.767]]}, "structure_after_r2SCAN": {"cell_angstrom": [10.5, 10.5, 30.0], "elements": "O Si Si O O Si Si O O Si O O O O O O Si Si O O O O O Si O O O O O Si O O Si Si Si O O O O O Si O Si O O Si O Si O O O O O O Si Si Si O Si O Si O O O O O Si Si Si O O O O O O O Hf O O Hf Hf O Hf O Hf O O Hf O O O Hf O O Hf O Hf O O Hf O O O O Hf O O O Hf Hf O O O Hf O Hf O Hf O O O Hf O Hf O Hf O O O Hf O O Hf O O Hf O Hf O O O Hf O O Al O Al O O Al O Ho O O O O O Al O O O Ho O O O Ho O Al O Al O Ho Ho Ho", "tags": "011101101001001000001100111100000101100011010011010001100011010011011000122121121211212112122221111211222212211222212111211221121211122122112122111111111111111111111111111111", "positions_angstrom": [[3.617, 1.126, 7.506], [8.349, 9.396, 11.25], [5.516, 2.443, 14.33], [8.837, 0.424, 10.818], [2.63, 7.328, 5.68], [6.118, 6.032, 12.324], [3.225, 1.889, 11.541], [6.095, 4.151, 5.916], [4.87, 6.34, 13.267], [1.507, 3.139, 6.302], [9.418, 0.23, 6.133], [1.3, 7.968, 9.825], [2.141, 4.634, 6.063], [0.182, 6.115, 6.125], [6.336, 2.773, 10.206], [10.441, 2.784, 5.97], [6.279, 2.517, 6.107], [1.749, 6.162, 6.456], [7.219, 9.412, 6.985], [8.988, 1.961, 8.056], [3.814, 0.472, 12.175], [5.666, 3.89, 14.974], [2.459, 2.173, 5.406], [8.832, 9.543, 7.086], [6.539, 4.478, 12.252], [4.293, 8.54, 11.056], [0.125, 6.02, 11.135], [8.864, 1.474, 14.097], [9.32, 8.074, 6.69], [2.61, 7.685, 8.775], [4.846, 8.746, 6.446], [6.202, 2.205, 7.706], [6.778, 5.261, 6.907], [7.512, 7.068, 16.349], [9.443, 6.507, 7.061], [0.197, 1.692, 9.99], [6.277, 2.09, 12.89], [1.699, 2.822, 7.897], [9.465, 6.393, 8.693], [7.808, 2.2, 5.655], [8.547, 7.58, 13.59], [5.865, 6.407, 10.786], [3.26, 8.761, 6.223], [9.89, 6.771, 13.777], [5.09, 1.649, 5.39], [9.194, 1.832, 6.431], [2.993, 1.57, 9.978], [10.164, 0.846, 14.879], [9.324, 9.931, 8.584], [7.468, 6.778, 12.75], [3.969, 6.852, 9.089], [2.619, 8.9, 7.7], [6.53, 4.688, 8.407], [9.193, 8.201, 10.568], [5.875, 3.134, 11.702], [3.077, 2.262, 8.533], [6.088, 8.315, 7.352], [6.265, 6.781, 6.862], [10.334, 7.126, 9.987], [1.934, 2.5, 12.268], [3.602, 1.123, 5.875], [4.27, 3.148, 11.672], [8.343, 5.433, 6.562], [1.749, 6.509, 8.063], [6.761, 9.547, 11.259], [0.796, 0.908, 13.73], [5.746, 3.326, 8.784], [9.506, 0.925, 9.275], [5.066, 7.57, 10.046], [5.972, 8.356, 8.985], [3.092, 10.142, 5.372], [4.138, 3.494, 8.633], [2.422, 0.651, 15.767], [0.44, 8.152, 22.329], [0.488, 9.904, 24.284], [0.529, 6.754, 16.579], [1.854, 9.902, 22.809], [6.807, 9.884, 20.614], [7.198, 1.248, 18.807], [7.103, 2.895, 22.828], [1.898, 8.09, 19.808], [5.692, 1.15, 22.339], [3.673, 10.238, 14.445], [4.442, 3.085, 20.411], [9.695, 4.646, 23.92], [4.465, 9.856, 16.441], [8.547, 9.9, 24.349], [8.218, 3.217, 18.652], [1.718, 2.769, 20.692], [8.214, 4.645, 22.541], [6.726, 4.578, 18.411], [7.103, 6.396, 22.827], [3.29, 9.9, 24.344], [8.549, 6.399, 24.349], [1.854, 2.901, 22.806], [9.821, 10.095, 18.944], [5.641, 8.185, 20.294], [5.195, 2.257, 17.562], [9.608, 4.492, 17.79], [7.106, 9.897, 22.823], [1.702, 9.883, 20.668], [3.921, 7.81, 19.472], [5.733, 2.895, 24.3], [5.687, 4.645, 22.341], [1.853, 6.402, 22.809], [2.969, 8.152, 22.525], [10.254, 3.977, 13.264], [8.217, 8.147, 22.536], [9.693, 8.148, 23.919], [5.82, 4.651, 20.151], [6.614, 6.488, 20.638], [5.689, 8.141, 22.34], [8.548, 2.895, 24.353], [9.695, 1.149, 23.918], [5.734, 6.394, 24.3], [4.326, 8.137, 17.375], [0.437, 4.651, 22.328], [5.585, 1.39, 20.167], [5.875, 6.903, 16.619], [1.465, 4.779, 18.592], [0.49, 2.901, 24.285], [3.494, 1.1, 17.447], [7.098, 3.055, 20.594], [4.436, 4.649, 23.921], [5.732, 9.898, 24.29], [2.696, 4.461, 20.136], [2.158, 6.294, 20.747], [2.971, 1.15, 22.523], [9.985, 2.389, 19.149], [4.436, 8.148, 23.921], [4.222, 5.174, 19.013], [6.05, 8.675, 18.431], [0.625, 1.038, 20.092], [2.967, 4.654, 22.525], [0.489, 6.399, 24.286], [7.86, 9.719, 18.551], [0.442, 1.155, 22.327], [4.437, 1.148, 23.92], [7.468, 10.371, 16.76], [4.286, 0.321, 19.245], [8.22, 1.148, 22.533], [0.879, 3.057, 17.579], [3.29, 2.901, 24.336], [3.29, 6.402, 24.341], [1.604, 5.854, 15.581], [1.707, 1.306, 18.43], [0.326, 5.623, 12.808], [8.064, 5.655, 15.882], [8.401, 7.909, 17.487], [6.689, 1.468, 16.962], [3.356, 6.235, 15.919], [9.102, 3.931, 15.284], [2.994, 8.449, 14.282], [9.843, 9.919, 15.494], [2.283, 8.665, 17.852], [7.952, 2.694, 16.78], [0.872, 4.288, 15.791], [5.164, 9.759, 11.924], [1.905, 5.856, 13.79], [0.06, 2.012, 15.984], [5.492, 9.705, 13.671], [10.295, 2.054, 12.066], [0.214, 7.339, 19.076], [8.694, 9.097, 12.891], [7.773, 8.031, 14.989], [0.162, 8.814, 17.163], [3.97, 1.99, 14.251], [3.454, 6.784, 14.097], [6.17, 1.324, 15.281], [0.133, 5.904, 18.088], [2.847, 3.054, 16.889], [4.943, 4.555, 16.876], [7.459, 10.241, 14.544], [1.954, 2.651, 14.567]]}, "notes_on_the_results": {"known_limit": "Where our DFT code holds a lanthanide's 4f shell in the core, it uses pslibrary's PAW files with an added f projector. That projector was set by agreement with VASP, so a repeat in VASP isn't wholly independent. "}, "run_times": ["melt and quench of 2 cells with the learned potential PET-MAD, 64 runs (174 atoms): 2,247 to 5,195 s each on 4 vCPUs (AMD EPYC, Intel Xeon).", "r²SCAN relaxation in our DFT code, 128 runs (174 atoms): 154 to 872 s each on 16 vCPUs (AMD EPYC, Intel Xeon).", "HSE06 single point in our DFT code, 4 runs (174 atoms): 819 to 1,365 s each on 16 vCPUs (AMD EPYC, Intel Xeon)."]}